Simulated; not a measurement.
{"material": "amorphous Ge₅₀Sb₅Se₂₇Te₁₈", "nominal_atomic_percent": {"Ge": 50.0, "Sb": 5.0, "Se": 27.0, "Te": 18.0}, "how_its_cells_were_made": "A learned potential (a NEP) cooled 6 melts of about 100 atoms (starting temperature 1200 K) at 0.7 K/ps, under 0.3 GPa, and another, PET-MAD, annealed them. VASP, in r²SCAN+rVV10 without spin, then relaxed each glass's atoms and volume at 0 K. The melts were cooled under a load, which was chosen to bring six trial glasses near their measured densities. So fast a quench leaves more disorder than a real glass has, and the composition may really crystallise or unmix.", "cell": "Number 4 of 6. One cell's values scatter about the glass's.", "atoms_in_the_cell": {"Ge": 50, "Sb": 6, "Se": 27, "Te": 18}, "structure": {"method": "A learned potential's quench, last relaxed in r²SCAN+rVV10 by our DFT code.", "cubic_cell_side_angstrom": 14.159, "positions_angstrom": {"Ge": [[10.84, 5.47, 6.61], [10.52, 9.41, 7.64], [4.21, 8.61, 10.09], [8.56, 5.78, 11.48], [7.71, 2.72, 0.23], [9.19, 1.23, 7.81], [9.77, 1.2, 5.0], [6.88, 7.92, 0.33], [3.68, 6.76, 5.98], [3.75, 7.87, 2.23], [5.46, 0.81, 5.27], [3.77, 2.02, 3.92], [6.97, 11.41, 6.24], [1.04, 9.88, 3.3], [1.84, 4.4, 8.94], [6.37, 13.51, 12.73], [11.3, 10.94, 9.53], [12.45, 4.01, 10.64], [10.02, 8.89, 0.51], [3.81, 2.29, 13.94], [9.0, 4.8, 13.74], [3.53, 4.36, 1.06], [10.42, 1.03, 2.46], [6.36, 3.24, 10.88], [4.87, 4.05, 3.11], [1.09, 14.08, 2.07], [8.14, 9.66, 10.77], [7.66, 5.35, 5.15], [3.66, 9.98, 7.99], [12.8, 12.56, 4.91], [1.25, 12.44, 0.18], [3.43, 0.77, 1.74], [5.95, 1.86, 12.88], [3.51, 11.38, 13.73], [7.0, 2.91, 2.56], [6.61, 1.11, 7.52], [11.32, 10.18, 5.16], [5.48, 6.05, 4.38], [5.0, 2.18, 9.14], [0.06, 7.85, 9.31], [10.03, 4.37, 10.04], [4.11, 12.46, 7.66], [6.04, 5.71, 11.5], [3.22, 0.89, 10.24], [1.33, 6.35, 12.48], [0.01, 2.01, 3.36], [0.71, 6.54, 0.88], [9.48, 3.74, 7.74], [9.13, 11.89, 2.8], [11.36, 4.19, 0.01]], "Sb": [[0.67, 12.05, 9.73], [11.89, 11.51, 13.38], [2.97, 4.6, 11.32], [1.95, 14.14, 8.07], [11.49, 6.76, 3.53], [1.81, 2.14, 12.16]], "Se": [[2.3, 6.96, 3.85], [7.26, 4.6, 7.36], [2.07, 8.48, 11.3], [11.8, 2.99, 2.03], [3.27, 10.18, 2.07], [8.9, 6.59, 1.24], [3.95, 6.58, 0.17], [1.15, 4.15, 1.25], [8.86, 3.96, 3.66], [5.28, 6.66, 9.3], [13.34, 6.17, 11.25], [12.42, 6.3, 0.57], [12.43, 2.73, 12.65], [3.69, 3.56, 7.65], [7.07, 0.68, 3.49], [12.56, 12.83, 8.71], [13.03, 8.39, 4.81], [9.69, 9.55, 3.36], [9.35, 7.03, 5.47], [6.47, 12.9, 8.31], [1.77, 2.45, 5.05], [7.93, 10.18, 0.44], [4.78, 12.63, 5.21], [12.46, 4.82, 5.02], [1.27, 6.36, 7.75], [4.65, 9.05, 6.06], [6.06, 7.95, 2.91]], "Te": [[13.76, 13.59, 12.61], [12.89, 9.83, 11.33], [7.95, 9.11, 8.23], [8.82, 1.97, 10.62], [1.3, 12.51, 4.22], [13.91, 2.73, 8.81], [14.08, 10.18, 0.67], [11.46, 7.04, 8.57], [11.81, 12.9, 2.33], [12.51, 1.02, 5.54], [4.12, 12.82, 11.21], [1.08, 10.1, 7.55], [9.26, 0.62, 0.15], [9.89, 7.98, 11.84], [9.33, 12.01, 10.95], [9.34, 12.66, 5.51], [5.19, 12.99, 1.02], [5.78, 9.75, 11.94]]}}, "density": {"method": "The volume that VASP's r²SCAN+rVV10 gave after the learned potential's quench.", "known_error": "It was about 4% under the measured density in 32 chalcogenide glasses and films.", "g_per_cm3": 5.14}, "thermal_conductivity": {"method": "Calculated by the harmonic theory of Allen and Feldman, in r²SCAN+rVV10 without spin, by our plane-wave PAW DFT code. That relaxed the cell's atoms again at its volume, to 0.003 eV/Å, and found its force constants by perturbation theory, at 300 eV and Γ. They were interpolated to 4×4×4 wavevectors. The long-ranged forces of the Born charges are left out in this cell, where the filled and empty levels at that k-point, which may be a defect's, lie within 0.5 eV, and the levels there are smeared by 0.05 eV. A mode's diffusivity sums its couplings to the others by the heat flux, and we gave that sum's delta function a Gaussian's standard deviation of 0.39 meV, which is four spacings of the lower half of the modes. The modes have Bose–Einstein statistics, and the structure is frozen at every temperature. Anharmonicity, the long free paths of sound waves, any electrons' heat and a film's interfaces are left out.", "known_error": "It usually reads low, and it failed its check on changes. For about 35 chalcogenide glasses and films at room temperature, it gave a median of about 0.75 of the measured value, and 0.6 to 1.15 for eight in ten. Most bulk selenides read about 0.7, as did Ge₂Sb₂Te₅, the best-measured film, while one laboratory's films and two Te-rich glasses mostly read high. It followed the changes among bulk Ge–Ga–Se glasses, but among like tellurides it did worse than assuming none. Other temperatures are unchecked, and many such glasses soften or crystallise below 600 K.", "at_300_k_w_per_m_k": 0.188, "along_x_y_and_z_at_300_k_w_per_m_k": [0.204, 0.169, 0.192], "by_temperature_w_per_m_k": {"100 K": 0.17, "150 K": 0.181, "200 K": 0.185, "250 K": 0.187, "300 K": 0.188, "400 K": 0.19, "500 K": 0.19, "600 K": 0.191}}, "run_times": ["r²SCAN+rVV10 relaxation, perturbation theory and Allen–Feldman sums in our DFT code (101 atoms): 963 s on 16 vCPUs (AMD EPYC)."]}